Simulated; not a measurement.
{"formula": "CaBiO3", "space_group": "R3", "property": "Seebeck coefficient against doping and temperature", "of": {"carriers": "electrons"}, "method": {"name": "Boltzmann equation at a constant relaxation time, on HSE06's bands with spin–orbit coupling, as our own script fitted them to its levels and r²SCAN's", "program": "The DFT code and BoltzTraP2 26.3.1", "known_error": "In our only tests with gaps over 1 eV in r²SCAN, on three oxides and TiCoSb, whose gaps reach 2.2 eV, it fell short of all 14 measured coefficients, typically by a third."}, "notes": ["BoltzTraP2 interpolated the bands from 97 k-points that symmetry leaves distinct, and misses further points near the edges by about 1 meV.", "Each mass is that of one parabolic band with as many electrons and the same conductivity or Seebeck coefficient.", "The values without an axis are for grains of all orientations side by side.", "While one sign of carrier conducts, the coefficient depends on how the relaxation time changes with energy, and not on its length. The second set of values has scattering in proportion to the density of states, which in doped crystals missed measurements by more, nearly always falling short, and sometimes had the wrong sign.", "Doping only moves the Fermi level in the static crystal's bands, which is crude at 10²¹ per cm³. Phonon drag and polarons are left out, and whether the crystal can be so doped or so heated isn't calculated.", "The remaining notes are on the crystal's structure and ground state.", "The gap in r²SCAN is typically 20 to 30% too narrow, by our tests."], "caution": "Some of these results are doubtful; see the notes after them.", "values": {"net_doping_per_cm3": [1e+18, 1e+19, 1e+20, 1e+21], "seebeck_coefficient_microvolt_per_K": {"300 K": [-644, -447, -257, -121], "600 K": [-754, -556, -359, -173], "900 K": [-788, -589, -391, -193]}, "seebeck_coefficient_with_scattering_by_density_of_states_microvolt_per_K": {"300 K": [-568, -370, -178, -19], "600 K": [-669, -471, -274, -90], "900 K": [-724, -526, -328, -134]}, "seebeck_coefficient_by_axis_microvolt_per_K": {"a": {"300 K": [-650, -452, -262, -124], "600 K": [-757, -559, -362, -174], "900 K": [-788, -590, -392, -193]}, "c": {"300 K": [-637, -440, -251, -117], "600 K": [-751, -553, -356, -171], "900 K": [-786, -588, -390, -192]}}, "conductivity_over_relaxation_time_1e18_per_ohm_m_s": {"300 K": [0.0085, 0.085, 0.82, 6.6], "600 K": [0.0054, 0.054, 0.53, 4.5], "900 K": [0.0037, 0.037, 0.36, 3.2]}, "conductivity_over_relaxation_time_by_axis_1e18_per_ohm_m_s": {"a": {"300 K": [0.0071, 0.071, 0.7, 5.8], "600 K": [0.0047, 0.047, 0.46, 4.0], "900 K": [0.0032, 0.032, 0.32, 2.8]}, "c": {"300 K": [0.011, 0.11, 1.1, 8.2], "600 K": [0.0068, 0.068, 0.67, 5.6], "900 K": [0.0046, 0.046, 0.45, 4.0]}}, "fermi_level_above_the_conduction_band_bottom_eV": {"300 K": [-0.13, -0.07, -0.01, 0.08], "600 K": [-0.33, -0.22, -0.1, 0.04], "900 K": [-0.56, -0.39, -0.21, -0.02]}, "conductivity_mass_in_electron_masses": {"300 K": [3.3, 3.3, 3.4, 4.3], "600 K": [5.2, 5.2, 5.3, 6.2], "900 K": [7.7, 7.7, 7.8, 8.7]}, "seebeck_mass_in_electron_masses": {"300 K": [3.2, 3.2, 3.3, 4.6], "600 K": [3.8, 3.8, 3.8, 3.8], "900 K": [3.2, 3.2, 3.2, 3.0]}, "highest_power_factor_over_relaxation_time_1e10_W_per_m_K2_s": {"300 K": 9.6, "600 K": 14, "900 K": 12}, "doping_at_that_power_factor_per_cm3": {"300 K": 1e+21, "600 K": 9e+20, "900 K": 1e+21}, "seebeck_coefficient_at_that_power_factor_microvolt_per_K": {"300 K": -121, "600 K": -182, "900 K": -196}, "gap_of_these_bands_eV": 2.8}, "structure": {"cell": {"a": 5.853, "c": 15.031}, "sites": [["Ca", "3a", 0, 0, 0], ["Ca", "3a", 0, 0, 0.2766], ["Bi", "3a", 0, 0, 0.4905], ["Bi", "3a", 0, 0, 0.78], ["O", "9b", 0.0572, 0.7138, 0.5566], ["O", "9b", 0.0695, 0.3779, 0.0656]], "relaxed_in": "r²SCAN", "starting_structure": "a calculated one from the Open Quantum Materials Database"}, "ground_state": {"method": "r²SCAN", "program": "dft", "energy_above_hull_meV_per_atom": 12, "magnetic_order": "none"}, "notes_on_the_results": {"notes": ["The bands are r²SCAN's, corrected by a fit to HSE06's own levels at 51 k-points. Near the edges the fit misses a point that is left out of it by about 4 meV, on average.", "The bands have a gap of 2.80 eV, against a gap of 2.01 eV in r²SCAN with spin–orbit coupling.", "Within 0.3 eV of their bottom, the conduction bands have minima at Γ (one valley) and at the zone-boundary point k = (0, 0.5, 1) (3 valleys, 0.10 eV higher). Here k is in the reciprocal axes of the conventional cell. Valleys with a barrier of under 15 meV between them count as one.", "The highest power factor is sought among the dopings of 10¹⁷ to 10²¹ per cm³ that give the coefficient the carriers' own sign, and leave the Fermi level within 0.5 eV of the gap. At 300 K it is still rising at one of those limits.", "The remaining notes are on the crystal's structure and ground state.", "Another structure of this formula, one from OQMD in space group R3 too but with its atoms arranged differently, lies 12 meV per atom below the crystal."]}, "run_times": {"this_property": ["r²SCAN+SOC single point with band energies, 3 runs (10 atoms, 4×4×4 k-mesh): from 9 s (bands at 15 k-points) to 21 s (bands at 78 k-points) on 16 vCPUs (AMD EPYC), summing to 45 s.", "r²SCAN+SOC single point with band energies (10 atoms, 4×4×4 k-mesh, bands at 6 k-points): 16 s on 4 vCPUs (AMD EPYC).", "Gaussian-process model of a hybrid's correction to the bands, 3 runs: 1 s each on 4 vCPUs (AMD EPYC), summing to 3 s.", "HSE06+SOC single point with band energies, 2 runs (10 atoms, 3×3×3 k-mesh, light settings): 1.9 min (bands at 20 k-points) and 2.8 min (bands at 25 k-points) on 16 vCPUs (AMD EPYC).", "BoltzTraP2, band interpolation and Boltzmann transport (10 atoms, 6 bands, 97 irreducible k-points): 5 s on 4 vCPUs (AMD EPYC).", "BoltzTraP2, band interpolation and search for valleys (10 atoms, 6 bands, 97 irreducible k-points): 3 s on 4 vCPUs (AMD EPYC).", "Together these used 89 vCPU-minutes."]}}